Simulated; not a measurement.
{"formula": "CaRhGe", "space_group": "P2_1/c", "property": "orbital make-up of the electronic states", "method": {"name": "r²SCAN, with Löwdin's projections of the states", "program": "our DFT code", "known_error": "In our tests on 61 crystals, our DFT code and VASP agreed within 0.05 eV on a centre and 1 point on a share nine times in ten, but another choice of orbitals often changes a share by 10 to 60% of itself, and typically moves a centre by 0.1 eV, or by 0.3 for an early metal's d and 0.7 for a metal's p."}, "notes": ["Our DFT code projects the states on free atoms' orbitals, made orthogonal by Löwdin's method, and our own script averages over energy, so counts and shares are approximate.", "A shell's centre is the mean energy of the middle 80% of its filled states, over all its element's atoms, and its marks are the means around their 10% and 90% points. Its count includes its share of the bonds, so a formally empty shell has one too.", "Energies are from the Fermi level, and states are counted down to −12 eV, or −17 for Ge 4s and Ge 4p. A shell may have gaps between its marks, so its centre is a mean and needn't be a level. Weight in a distant band can pull a mark far out, and the centre too.", "Densities of states are of both spins, and are converged to about 5%, except beside narrow peaks and in dips. Those at the Fermi level are averaged over about 0.1 eV, so beside a steep edge they take in its tail.", "The rest of the states lies in shells that aren't named, such as most elements' outer s, or in no orbital, as between the atoms. Most metals' empty p shells aren't projected on, so their neighbours' counts and shares take in part of that weight.", "The empty d shell of Ca is projected on for the shares, and not for the counts.", "The d shell of Ca is wide enough to take in part of the neighbours' states, so its weight at the Fermi level can be too high."], "caution": "The crystal's structure or ground state is in some doubt; see the notes after the results.", "values": {"filled_shells": {"Rh 4d": {"electrons_per_atom": 8.6, "centre_eV": -2.36, "lower_mark_eV": -4.1, "upper_mark_eV": -1.1}, "Ge 4s": {"electrons_per_atom": 1.5, "centre_eV": -8.88, "lower_mark_eV": -9.9, "upper_mark_eV": -4.5}, "Ge 4p": {"electrons_per_atom": 3.2, "centre_eV": -2.96, "lower_mark_eV": -4.6, "upper_mark_eV": -0.7}}, "states_at_the_fermi_level_per_eV_per_atom": 0.32, "mean_states_per_eV_per_atom_in_ranges_from_the_fermi_level": {"−1.5 to 0 eV": 0.62, "−0.3 to 0 eV": 0.26, "0 to 0.3 eV": 0.41, "0 to 1.5 eV": 0.4}, "shares_at_the_fermi_level_percent": {"Rh 4d": 37, "Ge 4p": 30, "Ca 3d": 19, "Ge 4s": 2, "the rest": 12}, "states_at_the_fermi_level_per_eV_per_atom_of_its_element": {"Ca 3d": 0.18, "Rh 4d": 0.36, "Ge 4s": 0.022, "Ge 4p": 0.28}}, "structure": {"cell": {"a": 5.935, "b": 5.714, "c": 7.744, "beta": 114.44}, "sites": [["Ca", "4e", 0.2058, 0.1333, 0.3853], ["Rh", "4e", 0.3963, 0.6063, 0.3069], ["Ge", "4e", 0.228, 0.6329, 0.5397]], "relaxed_in": "r²SCAN", "starting_structure": "a calculated one from the Alexandria database"}, "ground_state": {"method": "r²SCAN", "program": "our DFT code", "energy_above_hull_meV_per_atom": 36, "magnetic_order": "none"}, "notes_on_the_results": {"notes": ["Within 1.5 eV of the Fermi level the density of states, per eV and atom and averaged over about 0.1 eV, is highest (1.26) at the lower end of that range. Within 1.5 eV of the Fermi level it is lowest (0.24) at −0.15 eV.", "The remaining notes are on the crystal's structure and ground state.", "Another structure of this formula, one from OQMD in space group P4/nmm, lies 23 meV per atom below the crystal."]}, "run_times": {"this_property": ["Our DFT code, r²SCAN single point with density of states, 2 runs (12 atoms, 210 k-points, 1,440-point k-mesh for the density of states): 89 s to 1.9 min each on 16 vCPUs (Intel Xeon).", "Of these, the runs added for the analysis of the shells (methods run: r²SCAN) used 31 vCPU-minutes.", "Of these, the runs added for the analysis of the Fermi level (methods run: r²SCAN) used 24 vCPU-minutes.", "A calculation may also rest on runs that weren't added for it."]}}